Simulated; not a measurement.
{"formula": "Mn3IrN", "space_group": "Pm-3m", "property": "altermagnetism and spin splitting", "method": {"name": "r²SCAN", "program": "dft", "known_error": "Its classing of a given order agreed with a second analysis for all 137 antiferromagnets in our tests, so it is as sure as the calculated order and structure."}, "notes": ["The values leave out spin–orbit coupling.", "The remaining notes are on the crystal's structure and ground state.", "r²SCAN can give a metal moments that are too large, or that the real one lacks, and can choose the wrong order.", "r²SCAN's large moments on Mn made several metals' volumes over 5% too large in our tests."], "caution": "The crystal's structure or ground state is in some doubt; see the notes after the results.", "structure": {"cell": {"a": 3.93}, "sites": [["Mn", "3c", 0, 0.5, 0.5], ["Ir", "1a", 0, 0, 0], ["N", "1b", 0.5, 0.5, 0.5]], "relaxed_in": "r²SCAN", "starting_structure": "a measured one from the Crystallography Open Database"}, "values": {"is_altermagnet": false, "largest_spin_moment_within_a_sphere_μB": 3.18}, "ground_state": {"method": "r²SCAN", "program": "dft", "energy_above_hull_meV_per_atom": 2, "magnetic_order": "antiferromagnetic"}, "notes_on_the_results": {"notes": ["In the calculated order, spins are opposed in 1/3 of the Mn–Mn pairs at 2.78 Å and in 1/3 at 3.93 Å. The real crystal's pattern can be another.", "It isn't an altermagnet, since a translation takes one spin's atoms to the other's, which makes the two spins' bands the same at every k-point. None of the orders that were searched is one.", "The remaining notes are on the crystal's structure and ground state.", "In its magnetic order, a distortion strains the crystal by up to 1.2% and shifts atoms by up to 0.05 Å, which is averaged out in the structure that is given."]}}